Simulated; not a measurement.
{"formula": "Sr2MgBiSb", "space_group": "Cmc2_1", "property": "Seebeck coefficient against doping and temperature", "of": {"carriers": "holes"}, "method": {"name": "Boltzmann equation at a constant relaxation time, on r²SCAN's bands with spin–orbit coupling and without rVV10", "program": "The DFT code and BoltzTraP2 26.3.1", "known_error": "In our tests on 18 doped crystals with gaps under 1 eV in r²SCAN, it missed 76 measured coefficients by 24 μV/K in the median, and nine in ten by under 100. Our checks add no k-points between the lines that a note describes, so a value can occasionally be off by several times what they show, above all where many bands cross near an edge, as in a supercell."}, "notes": ["Each mass is that of one parabolic band with as many holes and the same conductivity or Seebeck coefficient. Those are of the holes alone, and count the undoped crystal's own among them.", "The values without an axis are for grains of all orientations side by side.", "While one sign of carrier conducts, the coefficient depends on how the relaxation time changes with energy, and not on its length. The second set of values has scattering in proportion to the density of states, which in doped crystals missed measurements by more, nearly always falling short, and sometimes had the wrong sign.", "The highest power factor is sought among the dopings of 10¹⁷ to 10²¹ per cm³ that give the coefficient the carriers' own sign, and leave the Fermi level within 0.5 eV of the gap.", "Doping only moves the Fermi level in the static crystal's bands, which is crude at 10²¹ per cm³. Phonon drag and polarons are left out, and whether the crystal can be so doped or so heated isn't calculated.", "The remaining notes are on the crystal's structure and ground state.", "Without spin–orbit coupling, the gap in r²SCAN+rVV10 of a compound of Pb, Bi or Po can be far wider than the real one, as it is in PbTe and Bi₂Te₃.", "With spin–orbit coupling a gap in r²SCAN+rVV10 is usually too narrow, so it needn't be nearer the real one than the gap without."], "caution": "Some of these results are doubtful; see the notes after them.", "structure": {"cell": {"a": 4.802, "b": 17.878, "c": 8.069}, "sites": [["Sr", "4a", 0, 0.0297, 0], ["Sr", "4a", 0, 0.2056, 0.3367], ["Mg", "4a", 0, 0.4046, 0.1571], ["Bi", "4a", 0, 0.4336, 0.7879], ["Sb", "4a", 0, 0.1708, 0.7431]], "relaxed_in": "r²SCAN+rVV10", "starting_structure": "a calculated one from the Open Quantum Materials Database"}, "values": {"net_doping_per_cm3": [1e+18, 1e+19, 1e+20, 1e+21], "seebeck_coefficient_microvolt_per_K": {"300 K": [454, 263, 113, 21], "600 K": [559, 364, 180, 43], "900 K": [314, 411, 224, 65]}, "seebeck_coefficient_with_scattering_by_density_of_states_microvolt_per_K": {"300 K": [384, 194, 64, -1], "600 K": [486, 294, 123, 5], "900 K": [33, 339, 166, 17]}, "seebeck_coefficient_by_axis_microvolt_per_K": {"a": {"300 K": [460, 268, 109, 21], "600 K": [556, 361, 176, 45], "900 K": [222, 406, 222, 70]}, "b": {"300 K": [445, 257, 125, 33], "600 K": [575, 380, 202, 61], "900 K": [395, 437, 250, 84]}, "c": {"300 K": [449, 260, 114, 10], "600 K": [556, 360, 176, 25], "900 K": [446, 405, 214, 42]}}, "conductivity_over_relaxation_time_1e18_per_ohm_m_s": {"300 K": [0.052, 0.51, 4.7, 30], "600 K": [0.046, 0.46, 4.3, 28], "900 K": [0.061, 0.41, 3.9, 26]}, "conductivity_over_relaxation_time_by_axis_1e18_per_ohm_m_s": {"a": {"300 K": [0.079, 0.78, 7.3, 42], "600 K": [0.07, 0.69, 6.5, 41], "900 K": [0.1, 0.61, 5.8, 39]}, "b": {"300 K": [0.024, 0.23, 2.0, 21], "600 K": [0.021, 0.21, 2.1, 20], "900 K": [0.03, 0.21, 2.1, 19]}, "c": {"300 K": [0.054, 0.53, 4.7, 26], "600 K": [0.046, 0.46, 4.3, 24], "900 K": [0.053, 0.4, 3.7, 22]}}, "undoped_seebeck_coefficient_microvolt_per_K": {"600 K": -209, "900 K": -156}, "undoped_seebeck_coefficient_with_scattering_by_density_of_states_microvolt_per_K": {"600 K": -483, "900 K": -347}, "undoped_seebeck_coefficient_by_axis_microvolt_per_K": {"a": {"600 K": -343, "900 K": -258}, "b": {"600 K": -130, "900 K": -55}, "c": {"600 K": 151, "900 K": 89}}, "undoped_conductivity_over_relaxation_time_1e18_per_ohm_m_s": {"600 K": 0.0024, "900 K": 0.054}, "undoped_conductivity_over_relaxation_time_by_axis_1e18_per_ohm_m_s": {"a": {"600 K": 0.0047, "900 K": 0.1}, "b": {"600 K": 0.001, "900 K": 0.023}, "c": {"600 K": 0.0015, "900 K": 0.034}}, "undoped_carriers_of_each_sign_per_cm3": {"600 K": 1.9e+16, "900 K": 4.6e+17}, "fermi_level_below_the_valence_band_top_eV": {"300 K": [-0.07, -0.01, 0.09, 0.35], "600 K": [-0.2, -0.08, 0.06, 0.34], "900 K": [-0.35, -0.18, 0.01, 0.33]}, "conductivity_mass_in_electron_masses": {"300 K": [0.54, 0.55, 0.6, 0.95], "600 K": [0.61, 0.62, 0.65, 1.0], "900 K": [0.7, 0.7, 0.73, 1.1]}, "seebeck_mass_in_electron_masses": {"300 K": [0.73, 0.76, 0.9, 0.69], "600 K": [0.84, 0.84, 0.87, 0.73], "900 K": [0.85, 0.85, 0.85, 0.74]}, "highest_power_factor_over_relaxation_time_1e10_W_per_m_K2_s": {"300 K": 6.0, "600 K": 14, "900 K": 21}, "doping_at_that_power_factor_per_cm3": {"300 K": 1e+20, "600 K": 1e+20, "900 K": 2e+20}, "seebeck_coefficient_at_that_power_factor_microvolt_per_K": {"300 K": 115, "600 K": 153, "900 K": 165}, "gap_of_these_bands_eV": 0.77}, "ground_state": {"method": "r²SCAN+rVV10", "program": "dft", "energy_above_hull_meV_per_atom": 1, "magnetic_order": "none"}, "notes_on_the_results": {"notes": ["The undoped crystal's own electrons and holes change the coefficient by 10 μV/K or more up to 10¹⁸ per cm³ at 900 K, and the second set's often at heavier doping and lower temperature too. Those values hang on the gap, and on giving electrons and holes the same relaxation time. r²SCAN usually makes a gap too narrow. HSE06 gives these bands a gap of 0.88 eV.", "The bands have a gap of 0.77 eV, against a gap of 1.16 eV without spin–orbit coupling.", "Within 0.3 eV of their top, the valence bands have maxima at Γ (one valley) and at Γ (one valley, 0.08 eV lower).", "The sums count the calculated bands' states within 1.2 eV of the band edges, with BoltzTraP2's limit on the Fermi function's argument (fd._FD_XMAX) set to 60. For the second set, our script finds the mean squared velocity at each energy in bins of 0.005 meV, on up to eight randomly shifted k-meshes.", "BoltzTraP2 interpolated the bands from 463 k-points that symmetry leaves distinct, and misses further points near the edges by about 1 meV. The crystal's lattice planes lie up to 8.9 Å apart, so each k-point near a band edge was put on a line of 16 across the zone, at right angles to those planes. As a check, the sums were repeated with lines of half as many, and with a Fourier series that is smoother from one line to the next, each time with other random shifts. That changes the given tables of Seebeck coefficients and conductivities by 3% or less, with a coefficient's size taken as at least 86 μV/K and at most 500.", "The undoped values hang on the gap, and the coefficient above all on the assumption that electrons and holes have the same relaxation time. At 600 K they hold only for a perfect crystal, since a real one's defects can outnumber so few carriers. At 300 K so few carriers cross the gap that they aren't given."]}, "run_times": {"this_property": ["r²SCAN single point, 2 runs (10 atoms): 13 s (36 k-points) and 25 s (144 k-points) on 4 vCPUs (AMD EPYC).", "r²SCAN single point with band energies, 6 runs (10 atoms, 36 k-points): from 14 s (bands at 8 k-points) to 31 s (bands at 48 k-points) on 4 vCPUs (AMD EPYC), summing to 1.9 min.", "r²SCAN+SOC single point with band energies, 4 runs (10 atoms, 36 k-points): from 26 s (bands at 34 k-points) to 57 s (bands at 122 k-points) on 16 vCPUs (AMD EPYC), summing to 2.6 min.", "r²SCAN+SOC single point with band energies (10 atoms, 36 k-points, bands at 208 k-points): 3.9 min on 16 vCPUs (Intel Xeon).", "BoltzTraP2, band interpolation and Boltzmann transport, 3 runs (10 atoms, 16 bands): from 24 s (463 irreducible k-points) to 35 s (369 irreducible k-points) on 4 vCPUs (AMD EPYC), summing to 91 s.", "BoltzTraP2, band interpolation and search for valleys (10 atoms, 16 bands, 261 irreducible k-points): 8 s on 4 vCPUs (AMD EPYC).", "Together these used 2.0 vCPU-hours."]}}